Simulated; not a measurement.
{"formula": "CdSnAs2", "space_group": "I-42d", "property": "sound speeds, the Debye temperature, and rough estimates of the thermal conductivity", "method": {"name": "Christoffel's equation for sound, starting from the crystal as relaxed in PBE", "program": "dft", "run_in": "PBE", "by_quantity": ["Debye temperature, longitudinal speed of sound, transverse speed of sound: PBE, from the elastic constants"], "in_general": "The elastic constants, from strained cells in the ground state's own method, give the speeds and the Debye temperature. Cahill's model gives the conductivity of a glass, and Slack's formula a rough one for the crystal, with no scattering calculated and the anharmonicity guessed from Poisson's ratio. In our test on 51 measured crystals, with r²SCAN's elastic constants, Slack's was typically off by a factor of 2.6, either way. The ground state's own program gives the stresses. Our own scripts fit the elastic constants to them, and apply the published formulas."}, "structure": {"cell": {"a": 6.215, "c": 12.184}, "sites": [["Cd", "4a", 0, 0, 0], ["Sn", "4b", 0, 0, 0.5], ["As", "8d", 0.2529, 0.25, 0.125]], "relaxed_in": "PBE", "starting_structure": "a calculated one from the Materials Project"}, "values": {"longitudinal_sound_speed_of_a_polycrystal_in_km/s": 3.8, "shear_sound_speed_of_a_polycrystal_in_km/s": 2.06, "Debye_mean_of_the_sound_speeds_in_km/s": 2.28, "highest_sound_speed_in_any_direction_in_km/s": 4.05, "lowest_sound_speed_in_any_direction_in_km/s": 1.64, "acoustic_impedance_of_a_polycrystal_in_MRayl": 20.4, "Debye_temperature_from_the_elastic_constants_in_K": 220, "least_lattice_thermal_conductivity_at_300_K_by_Cahill's_model_in_W/(m_K)": 0.45, "lattice_thermal_conductivity_at_300_K_by_Slack's_formula_in_W/(m_K)": 2.7}, "notes_on_the_results": {"notes": ["Sound, from the elastic constants by the DFT code's PBE: in a polycrystal 3.80 km/s lengthwise and 2.06 in shear, from a bulk modulus of 47.2 GPa, a shear modulus of 22.9 GPa and a density of 5.38 g/cm³. Its acoustic impedance is 20.4 MRayl.", "The three waves' speeds in km/s are 3.54, 2.40 and 2.37 along a; 3.50, 2.40 and 2.40 along c. Over all directions they range from 1.64 to 4.05.", "Debye temperature: 220 K, from a mean speed of 2.28 km/s, which is over the single crystal's directions and weights the slowest waves most.", "Cahill's model gives 0.45 W/(m K) at 300 K for the conductivity that its lattice would have as a glass, which is roughly the least that it could have.", "Slack's formula gives 2.7 W/(m K) at 300 K, for 8 atoms in the primitive cell and a Grüneisen parameter of 1.72, which is only guessed from Poisson's ratio, 0.29. No scattering of phonons was calculated."]}, "run_times": {"this_calculation": ["PBE relaxation in a fixed cell for the elastic constants, 4 runs (8 atoms, 11×11×11 k-mesh, 5 steps): 55 s to 1.9 min each on 16 vCPUs (AMD EPYC), summing to 5.8 min."]}}